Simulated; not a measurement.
{"formula": "SrPtSbO6", "space_group": "P312", "property": "relaxed structure and formation energy", "method": {"name": "r²SCAN", "program": "our DFT code", "known_error": "On oxides and halides in our tests, it missed measured formation enthalpies by 0.07 eV per atom and volumes by 1% on average. Its competing phases and elements may have used any of our builds. Put on one zero, their energies agreed within 0.13 meV per atom in nine of ten, but about one magnetic run in fifty ended in another state."}, "notes": ["A learned potential took the relaxation's first steps, and DFT finished it. No distortion of lower symmetry was looked for, except any that an order of spins or orbitals brings, so the crystal may be unstable against one.", "The values with spin–orbit coupling rest on a further run, with no atom moved and the spins started along c. All the others leave it out. In our tests on six compounds, our DFT code and VASP differed by 0.01 eV per atom on average in the coupling's effect on the formation energy.", "The hull is built from a list of measured and predicted phases of these elements, in the same method. Most of those were relaxed by a learned potential and then loosely by DFT, which in a few left the potential's cell as it was.", "In our tests the cohesive energies of 22 transition metals missed by 0.4 eV per atom on average, and a compound carries its elements' errors in proportion.", "The states at the Fermi level are averaged over about 0.1 eV.", "The formation energy is relative to fcc Sr (ferromagnetic in r²SCAN, unlike the real metal; the moments lower that metal by about 8 meV per Sr atom), fcc Pt, rhombohedral Sb and O₂ molecules.", "Our list of phases has no other structure of this formula, so none was compared.", "Without a U, r²SCAN can turn an insulating oxide or halide with moments into a metal.", "r²SCAN can give a metal moments that are too large, or that the real one lacks, and can choose the wrong order."], "caution": "Some of these results are doubtful; see the notes after them.", "structure": {"cell": {"a": 5.263, "c": 5.395}, "sites": [["Sr", "1a", 0, 0, 0], ["Pt", "1d", "1/3", "2/3", 0.5], ["Sb", "1f", "2/3", "1/3", 0.5], ["O", "6l", 0.0024, 0.3713, 0.2982]], "relaxed_in": "r²SCAN", "before_relaxation": {"source": "a calculated one from the Alexandria database", "space_group": "P312", "cell": {"a": 5.334, "c": 5.441}, "sites": [["Sr", "1a", 0, 0, 0], ["Pt", "1d", "1/3", "2/3", 0.5], ["Sb", "1f", "2/3", "1/3", 0.5], ["O", "6l", 0.0023, 0.3708, 0.2969]]}}, "values": {"formation_energy_eV_per_atom": -1.591, "energy_above_hull_meV_per_atom": 51, "cohesive_energy_eV_per_atom": 4.6, "band_gap_eV": 0.0, "states_at_fermi_level_per_eV_per_atom": 0.56, "unenhanced_sommerfeld_coefficient_mJ_per_K2_per_mol_of_atoms": 1.31, "density_g_per_cm3": 6.42, "volume_Å3_per_atom": 14.38, "magnetic_order": "ferromagnetic", "kind_of_order_is_decided_in_this_method": true, "net_moment_μB_per_formula_unit": 1.0, "formation_energy_with_spin_orbit_eV_per_atom": -1.607, "band_gap_with_spin_orbit_eV": 0.0, "states_at_fermi_level_with_spin_orbit_per_eV_per_atom": 0.5, "dimensions_of_bonding": 3, "is_polar": false, "nearest_neighbours_Å": {"Pt–O": 1.98, "Sb–O": 2.0, "Sr–O": 2.53}, "neighbours": {"Sr": "6 O at 2.53 Å [SrO₆ octahedron, angles 84 to 97°]", "Pt": "6 O at 1.98 Å [PtO₆ octahedron, angles 81 to 94°]", "Sb": "6 O at 2.00 Å [SbO₆ octahedron, angles 80 to 94°]", "O": "1 Pt at 1.98 Å, 1 Sb at 2.00 Å (Pt–O–Sb 100°) and 1 Sr at 2.53 Å"}, "shortest_distances_of_other_pairs_Å": {"Pt–Sb": 3.04}, "lowest_mixture_of_other_formulas": [{"formula": "Sr2Pt7O18", "space_group": "P-1", "share_of_atoms": 0.429, "formation_energy_eV_per_atom": -1.017, "structure_is_by_analogy": true}, {"formula": "SrSb2O6", "space_group": "P-31m", "share_of_atoms": 0.286, "formation_energy_eV_per_atom": -2.081, "structure_is_from": "the Materials Project"}, {"formula": "Sr2Sb2O7", "space_group": "Imma", "share_of_atoms": 0.262, "formation_energy_eV_per_atom": -2.335, "structure_is_from": "the Materials Project"}, {"formula": "O2", "space_group": "C2/m", "share_of_atoms": 0.024, "formation_energy_eV_per_atom": -0.028, "structure_is_from": "the Materials Project"}], "energy_above_that_mixture_meV_per_atom": 51}, "notes_on_the_results": {"notes": ["Through its 6 O, Sr shares corners with 6 Pt and 6 Sb. Through its 6 O, Pt shares edges with 3 Sb, and corners with 6 Sr. Through its 6 O, Sb shares edges with 3 Pt, and corners with 6 Sr.", "The Pt ions lie on a symmetry axis and, by a rough count from the net moment, may have their d level partly filled. Uniform strains that split it led to no clearly lower state, but no run started from a Jahn–Teller distortion that alternates from ion to ion. So r²SCAN could have missed a gap that needs such a distortion, or an order of the orbitals or charges."]}, "run_times": {"relaxation_and_ground_state": ["The learned potential PET-MAD, first guess at the structure, which DFT may not use (9 atoms): 14 s on 4 vCPUs (AMD EPYC).", "Our DFT code, r²SCAN single point, 8 runs (9 atoms): from 11 s (81 k-points, spin-polarised) to 17 s (150 k-points, spin-polarised, light settings) on 4 vCPUs (AMD EPYC), summing to 1.8 min.", "Our DFT code, r²SCAN single point, 8 runs (spin-polarised): from 8 s (18 atoms, 147 k-points, light settings) to 1.8 min (18 atoms, 720 k-points) on 16 vCPUs (AMD EPYC), summing to 4.8 min.", "Our DFT code, r²SCAN relaxation, 7 runs (spin-polarised): from 13 s (9 atoms, 7×7×7 k-mesh, 4 steps) to 3.3 min (36 atoms, 72 k-points, 9 steps) on 16 vCPUs (AMD EPYC), summing to 11 min.", "Our DFT code, r²SCAN single point with band energies, 3 runs (9 atoms, 1,440 k-points, spin-polarised): from 19 s (bands at 24 k-points) to 30 s (bands at 231 k-points) on 16 vCPUs (AMD EPYC), summing to 71 s.", "Our DFT code, r²SCAN single point with density of states (9 atoms, 6×6×6 k-mesh, 12×12×12 k-mesh for the density of states, spin-polarised): 15 s on 16 vCPUs (AMD EPYC).", "Our DFT code, r²SCAN+SOC single point with density of states (9 atoms, 6×6×6 k-mesh, 12×12×12 k-mesh for the density of states): 96 s on 16 vCPUs (AMD EPYC).", "Together these used 5.1 vCPU-hours."]}}